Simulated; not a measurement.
{"formula": "Be", "space_group": "P6_3/mmc", "property": "Seebeck coefficient against doping and temperature", "of": {"carriers": "holes"}, "method": {"name": "Boltzmann equation at a constant relaxation time, on r²SCAN's bands with spin–orbit coupling", "program": "The DFT code and BoltzTraP2 26.3.1", "known_error": "In our tests on six undoped semimetals at 300 K, it had the wrong sign in four, and missed the measured coefficients by 9 to 177 μV/K. In later tests with the DFT code on ScAs and WSi₂, whose bands overlap by over 1 eV, it had the right signs, and missed their small coefficients by up to 7 μV/K. Our only test on a doped crystal whose bands overlap by over 0.1 eV in r²SCAN was Cu₃SbSe₄, which is really a semiconductor, and there it missed measured coefficients by up to 340 μV/K."}, "notes": ["Each mass is that of one parabolic band with as many holes and the same conductivity or Seebeck coefficient. Those are of the holes alone, and count the undoped crystal's own among them.", "The values without an axis are for grains of all orientations side by side.", "While one sign of carrier conducts, the coefficient depends on how the relaxation time changes with energy, and not on its length. The second set of values has scattering in proportion to the density of states, which in doped crystals missed measurements by more, nearly always falling short, and sometimes had the wrong sign. Among undoped semimetals it had the measured sign in CoSi, NbP, NbAs, TaAs and ScAs, but on r²SCAN's bands not in Fe₂VAl.", "Doping only moves the Fermi level in the static crystal's bands, which is crude at 10²¹ per cm³. Phonon drag and polarons are left out, and whether the crystal can be so doped or so heated isn't calculated."], "caution": "Some of these results are doubtful; see the notes after them.", "values": {"seebeck_coefficient_microvolt_per_K": null}, "structure": {"cell": {"a": 2.261, "c": 3.571}, "sites": [["Be", "2c", "1/3", "2/3", 0.25]], "relaxed_in": "r²SCAN", "starting_structure": "a measured one from the Crystallography Open Database"}, "ground_state": {"method": "r²SCAN", "program": "dft", "energy_above_hull_meV_per_atom": 0, "magnetic_order": "none"}, "notes_on_the_results": {"notes": ["The interpolation puts a band edge 191 meV beyond every calculated level, which is more than our check allows. So the figures are only a guide, and aren't counted as this crystal's values.", "The undoped crystal's own electrons and holes change the coefficient by 10 μV/K or more up to 10²¹ per cm³ at 300 K, up to 10²¹ at 600 K and up to 10²¹ at 900 K, and the second set's often at heavier doping and lower temperature too. Those values hang on the overlap, and on giving electrons and holes the same relaxation time. r²SCAN can close a real gap.", "The bands have an overlap of 2.17 eV, against an overlap of 2.25 eV without spin–orbit coupling. A narrow gap or an overlap can change much with the method, and these results with it.", "Within 0.3 eV of their top, the valence bands have maxima at a point near k = (0.23, 0.22, 0) (6 valleys). Here k is in the reciprocal axes of the conventional cell. Valleys with a barrier of under 15 meV between them count as one.", "BoltzTraP2 interpolated the bands from 685 k-points that symmetry leaves distinct, and misses further points in and around the overlap by about 4 meV.", "If the real crystal has a gap, even HSE06 may leave it too narrow or closed, since the structure was relaxed without one, which can move the bonds that set it.", "The undoped values hang on the overlap, and the coefficient above all on the assumption that electrons and holes have the same relaxation time.", "The highest power factor is sought among the dopings of 10¹⁷ to 10²¹ per cm³ that give the coefficient the carriers' own sign, and leave the Fermi level within 0.5 eV of the overlap. At 300, 600 and 900 K its coefficient is under 100 μV/K in size, so the carriers' own conduction of heat would leave a poor thermoelectric.", "The remaining notes are on the crystal's structure and ground state.", "Learned potentials relaxed some other structures of this formula and put them higher, and DFT didn't calculate them, so one may still be lower."]}, "run_times": {"this_property": ["r²SCAN+SOC single point with band energies, 3 runs (2 atoms, 3,888 k-points): from 7 s (bands at 180 k-points) to 8 s (bands at 252 k-points) on 4 vCPUs (AMD EPYC), summing to 22 s.", "BoltzTraP2, band interpolation and Boltzmann transport (2 atoms, 4 bands, 685 irreducible k-points): 37 s on 4 vCPUs (AMD EPYC).", "BoltzTraP2, band interpolation and search for valleys (2 atoms, 4 bands, 685 irreducible k-points): 32 s on 4 vCPUs (AMD EPYC).", "Together these used 6.1 vCPU-minutes."]}}